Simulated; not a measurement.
{"formula": "SrAg2BiF8", "space_group": "P-1", "property": "magnetic ground state among collinear orders", "method": {"name": "r²SCAN", "program": "dft", "known_error": "On oxides and halides that come out as metals without a U in our tests, it told rightly whether a magnet has a net moment or is an antiferromagnet in 25 of 44, and gave moments to 32 of 38 that have no magnetic order. Its competing phases and elements may have used one too. Put on one zero, their energies agreed within 0.13 meV per atom in nine of ten, but about one magnetic run in fifty ended in another state."}, "notes": ["The moments are spins alone, and a site's is that within a sphere whose radius is about 0.4 of its atom's shortest bond.", "A label such as F2 counts that element's sites, in the structure's order.", "The values with spin–orbit coupling rest on a further run, with no atom moved and the spins started along c. All the others leave it out.", "Without a U, r²SCAN can turn an insulating oxide or halide with moments into a metal.", "r²SCAN can give a metal moments that are too large, or that the real one lacks, and can choose the wrong order."], "caution": "Some of these results are doubtful; see the notes after them.", "structure": {"cell": {"a": 4.069, "b": 5.599, "c": 7.982, "alpha": 85.32, "beta": 90.01, "gamma": 87}, "sites": [["Ag", "2i", 0.4927, 0.4965, 0.2446], ["Sr", "1a", 0, 0, 0], ["Bi", "1b", 0, 0, 0.5], ["F", "2i", 0.0287, 0.7571, 0.7518], ["F", "2i", 0.0318, 0.7519, 0.2809], ["F", "2i", 0.4773, 0.2362, 0.4773], ["F", "2i", 0.4791, 0.2548, 0.98]], "relaxed_in": "r²SCAN", "starting_structure": "a calculated one from the Alexandria database"}, "values": {"magnetic_order": "ferromagnetic", "kind_of_order_is_decided_in_this_method": false, "net_moment_μB_per_formula_unit": 1.0, "magnetisation_T": 0.064, "site_moments_μB": {"Ag": 0.33, "F2": 0.03, "F3": 0.04, "F4": 0.07}, "spin_polarisation_at_fermi_level_percent": -100, "whole_band_gap_of_the_insulating_spin_eV": 4.36, "with_spin_orbit": {"sizes_of_spin_moments_μB": {"Ag": 0.32}, "net_spin_moment_μB_per_formula_unit": 0.97}, "without_it_on_the_same_k_points": {"sizes_of_spin_moments_μB": {"Ag": 0.33}, "net_spin_moment_μB_per_formula_unit": 1.0}, "list_of_orders": [{"order": "parallel spins", "energy_meV_per_magnetic_atom": 0}, {"order": "spins opposed in none of the Ag–Ag pairs at 3.90 Å, none of the bridged Ag–Ag pairs at 4.07 Å, none of the other Ag–Ag pairs at 4.08 Å and 2/3 of the Ag–Ag pairs at 5.60 Å", "energy_meV_per_magnetic_atom": 3.5}, {"order": "spins opposed in none of the Ag–Ag pairs at 3.90 Å, none of the bridged Ag–Ag pairs at 4.07 Å, all of the other Ag–Ag pairs at 4.08 Å and 2/3 of the Ag–Ag pairs at 5.60 Å", "energy_meV_per_magnetic_atom": 4.2}, {"order": "spins opposed in all of the Ag–Ag pairs at 3.90 Å, none of the bridged Ag–Ag pairs at 4.07 Å, none of the other Ag–Ag pairs at 4.08 Å and 1/3 of the Ag–Ag pairs at 5.60 Å", "energy_meV_per_magnetic_atom": 12.6}]}, "ground_state": {"method": "r²SCAN", "program": "dft", "energy_above_hull_meV_per_atom": 37}, "notes_on_the_results": {"notes": ["By their coarse meshes of k-points, the list's energies can be several meV off.", "The polarisation is averaged over about 0.1 eV, and is negative since it favours the minority spin.", "The magnetic order is undecided, since the lowest states are too close to rank with confidence. One of them has opposed spins and no net moment, and the values are for another.", "This is the lowest state found from 18 collinear starts. The list's distances and energies, per Ag, are from rougher runs with fewer k-points, on the structure relaxed from parallel spins. With the full k-points, and relaxed only where that promised a gain, the best other state lies 3.6 meV per Ag higher. The list leaves out further states, from +4.5 up.", "The ground state's Fermi level lies about 0.2 eV above a gap of about 0.4 eV, with 1 electron between them for every 12 atoms, and about 0.2 eV below a gap of about 3.6 eV, with 1 hole between them for every 12 atoms. It is a half-metal, with its gap in the majority spin."]}}